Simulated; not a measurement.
{"formula": "CsB3O5", "space_group": "P2_12_12_1", "property": "the gap and the moments in a hybrid functional", "method": {"name": "a hybrid functional, starting from the crystal as relaxed in r²SCAN", "program": "dft", "settings": {"hybrid": "r2SCANh"}, "run_in": "r²SCANh", "as_run": ["The DFT code calculated the crystal as relaxed in r²SCAN, with no atom moved, in r²SCANh, which has 10% exact exchange at every range, with the rest of exchange and correlation from r²SCAN."], "in_general": "Bands and any moments are made self-consistent in the hybrid from the ground state's magnetic order, with atoms held and without spin–orbit coupling. The less a crystal screens, the more exact exchange it needs. In our tests against 125 nonmagnetic solids' measured gaps, HSE06 was mostly nearer where PBE0 gave under 5 eV, which averaged 0.5 too wide. PBE0 was nearer above. Beyond 6.5 eV both fell short. The DFT code gives the levels and the moments, and our own scripts find the band edges among them."}, "notes": ["The DFT code calculated the crystal as relaxed in r²SCAN, with no atom moved, in r²SCANh, which has 10% exact exchange at every range, with the rest of exchange and correlation from r²SCAN."], "structure": {"cell": {"a": 6.047, "b": 8.48, "c": 9.599}, "sites": [["Cs", "4a", 0.0072, 0.2359, 0.1326], ["B", "4a", 0.0306, 0.9255, 0.8038], ["B", "4a", 0.071, 0.1472, 0.6445], ["B", "4a", 0.2364, 0.6275, 0.033], ["O", "4a", 0.0447, 0.7697, 0.7745], ["O", "4a", 0.0891, 0.5619, 0.944], ["O", "4a", 0.1277, 0.4804, 0.6026], ["O", "4a", 0.1682, 0.03, 0.7387], ["O", "4a", 0.2502, 0.2159, 0.5608]], "relaxed_in": "r²SCAN", "starting_structure": "a measured one from the Crystallography Open Database"}, "values": {"band_gap_by_r²SCANh_in_eV": 6.99}, "notes_on_the_results": {"notes": ["Band gap (r²SCANh): 6.99 eV, indirect, from a point near k = (0, 0.23, 0) to Γ. At their nearest, the two edges' k-points lie 0.17 Å⁻¹ apart. The least direct gap is 7.01 eV, at Γ. r²SCAN's own gap is 6.13 eV, and its least direct gap is 6.15 eV. Here k is in the reciprocal axes of the conventional cell."]}, "run_times": {"this_calculation": ["r²SCANh single point with band energies (36 atoms, 12 k-points, bands at 7 k-points): 76 s on 16 vCPUs (AMD EPYC)."]}}